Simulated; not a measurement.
{"formula": "VMoSe2S2", "space_group": "P-6m2", "property": "optical response and colour of a metal", "method": {"name": "r²SCAN+rVV10", "program": "dft", "known_error": "In our tests on 21 metals, its reflectance near 633 nm missed the measured one by 4 percentage points in the median, but by 19 to 28 in copper, TiN and AuAl₂, and in an earlier test by 38 in VN."}, "notes": ["The spectrum is that of independent particles, without local fields or spin–orbit coupling. The free electrons' damping isn't calculated, but taken as 0.1 eV. The transitions between bands are smeared by 0.1 eV, and their lifetimes, which would smooth peaks and dips, are left out.", "A reflectance is a flat surface's at normal incidence, and the colour is that of its mirror reflection in daylight. They and ε are means over polarisations. The film is free-standing and has that mean ε, and the sunlight is AM1.5G. The sphere is far smaller than the wavelength, and a value for a range is a mean over photon energy.", "These are the figures of the magnetic order that is given, and can change much with that order. The plasma energy and colour can be far off if the moments are false. Local fields would change ε most for light polarised perpendicular to its layers.", "The remaining notes are on the crystal's structure and ground state.", "Without a U, r²SCAN+rVV10 can turn an insulating sulfide or selenide with moments into a metal, as r²SCAN did GaV₄S₈ in our tests, though most such metals had no gap in HSE06 either.", "r²SCAN+rVV10 can give a metal moments that are too large, or that the real one lacks, and can choose the wrong order."], "caution": "Some of these results are doubtful; see the notes after them.", "values": {"unscreened_plasma_energy_of_free_electrons_eV": null, "polarisation_of_plasmon_and_onset": "none, as they are those of the mean ε", "lowest_plasmon_eV": null, "interband_onset_eV": null, "reflectance_percent": {"450 nm": 39, "550 nm": 40, "633 nm": 42, "650 nm": 41}, "permittivity_at_633_nm": {"ε1": 19, "ε2": 11}, "interband_ε2": {"0.5 eV": 0.63, "0.75 eV": 1.6, "1 eV": 2.2, "1.25 eV": 2.8, "1.5 eV": 3.7, "2 eV": 11, "3 eV": 11, "5 eV": 13}, "colour_CIELAB": {"L*": 70, "a*": 1, "b*": 2, "C*": 2}, "sunlight_absorbed_by_an_opaque_piece_percent": 62, "daylight_through_a_10_nm_film_percent": 31, "width_of_hyperbolic_range_eV": 0.0, "absorption_of_a_small_sphere_in_water_um2_per_um3": {"400 to 700 nm": 6.7, "700 to 1350 nm": 1.1}, "mean_interband_ε2_from_800_to_2500_nm": 2.3}, "structure": {"cell": {"a": 3.249, "c": 12.573}, "sites": [["V", "1a", 0, 0, 0], ["Mo", "1d", "1/3", "2/3", 0.5], ["Se", "2g", 0, 0, 0.3667], ["S", "2h", "1/3", "2/3", 0.1163]], "relaxed_in": "r²SCAN+rVV10", "starting_structure": "a calculated one, made by putting other elements into a structure from the Materials Project or the Crystallography Open Database and relaxing it with the learned potential PET-OMat"}, "ground_state": {"method": "r²SCAN+rVV10", "program": "dft", "energy_above_hull_meV_per_atom": 39, "magnetic_order": "ferromagnetic", "kind_of_order_is_decided_in_this_method": false}, "notes_on_the_results": {"notes": ["In this method it is a semimetal, whose few free carriers depend on how the Fermi level is smeared. Their plasma energy comes out about 0.7 eV (0.8 across c and 0.4 along c), which is too rough to count as a value, and the plasmon gets none either.", "Up to 8 eV, the mean ε₂ of the transitions between bands has local peaks of 13 at 2.2 eV, 14 at 3.2 eV and 15 at 4.0 eV. It is already over 1 at 0.3 eV, the lowest energy that is looked at, so no onset is given.", "At 633 nm, by axis, ε is 23 + 14i across c and 11 + 4.6i along c. Depending on the polarisation, it reflects 47% across c and 31% along c, a contrast of 16 points.", "The absorption of a small sphere of it in water has no strong, clear peak between 0.5 and 5 eV, but rises to 41 μm² per μm³ by 5 eV. The sphere's plasmon needs ε₁ near −3.5 and a small ε₂.", "From 4.31 eV to 5.40 eV, ε₁ is negative for one polarisation and positive for another, and that is the widest of several such stretches. But to count as hyperbolic it has to be larger in size than ε₂ in both, and no such range is 0.05 eV wide. Within that stretch it comes nearest at 4.84 eV, where ε is −3.7 + 11i across c and 12 + 14i along c.", "The remaining notes are on the crystal's structure and ground state.", "The crystal's relaxation moved far from the starting structure.", "The crystal's relaxation began in space group Amm2 with 6 atoms in the primitive cell, and ended within 0.03 Å of the higher symmetry of space group P-6m2.", "The magnetic order is undecided, since the lowest states are too close to rank with confidence."]}, "run_times": {"this_property": ["r²SCAN+rVV10 single point with independent-particle optics (6 atoms, 756 k-points, 44 empty bands, spin-polarised): 7.2 min on 16 vCPUs (AMD EPYC)."]}}